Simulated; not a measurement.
{"property": "migration barrier of a dopant or an impurity", "host": "HfZrO4", "host_structure": "ordered ferroelectric", "guest": "W", "defect": "interstitial W", "charge": 6, "unpaired_electrons": 0, "choice_of_charge": "A rough first look in r²SCAN tried the charges +6, +5, +4, +3 and +2. This one was taken as the lowest of those over part of the gap. It needn't be the stable one at a given Fermi level.", "definition": "The highest point of the lowest path that was found on which the guest can travel without end in at least one direction, counted from the defect's lowest form (a form is a relaxed local minimum), at a fixed charge and spin. As for diffusion in equilibrium, the path needn't pass through that form, though a guest that starts there has to get out of it first. The guest may take a host atom's site while that atom stays beside it (within 3.3 Å for the lowest form, unless the path has a lower one, and about 4.7 Å on the way, or 0.3 Å more in the larger cell). It leaves out the energy to form the defect, and any trapping at others.", "method": "Plane-wave PAW DFT in our DFT code, on the host's r²SCAN lattice, with the supercell fixed and all atoms free. Forms were relaxed from many starts and joined by climbing-image elastic bands, in r²SCAN at 420 eV, in 96 sites with one mean-value k-point. The search then went on from its low forms and hops in 240 sites with the Γ point. In all it took 344 relaxations and 210 bands in r²SCAN. r²SCAN's barrier is from single points on the deciding structures, at 520 eV with one mean-value k-point. HSE06's adds to each of those the change from r²SCAN to HSE06 in the 96-site cell, where both relaxed the forms and the bands. HSE06 had no search of its own. The barrier has no spin polarisation. Single points at 420 eV, with the searches' k-points, then tested the lowest form and the highest saddle against r²SCAN's triplet and, if that lay under 2.5 eV above, against a start with opposite spins. Warnings about magnetism can come from those. A charged cell has a uniform background, and no correction, which would nearly cancel in a barrier. There is no zero-point, thermal, spin–orbit or added dispersion term.", "known_errors": "Against measured barriers of interstitials, r²SCAN missed 13 in covalent semiconductors, mostly silicon, by 0.11 eV on average (at worst 0.75 too low); 5 of H, Li and He in TiO₂, SnO₂ and In₂O₃ by 0.42 eV on average (at worst 1.15 too low); and 10 loosely measured ones, most in nitrides, by 0.43 eV on average (at worst 1.15 too low). HSE06 did about as well. None was of a halogen or in HfO₂, ZrO₂ or Al₂O₃, and a measured barrier can include trapping or be along a harder direction. The search can miss a lower form or path. A second one, with other random starts and twice the effort, moved 3 of 97 barriers by over 0.1 eV. VASP, on the same structures, came within 0.02 eV of 18 r²SCAN barriers of closed-shell defects in hosts with a gap, on average, and 0.11 at worst.", "doubts": ["Some of these results are doubtful; see the notes after them."], "migration_barrier_eV": {"r2SCAN": 2.64, "HSE06": 2.83}, "r2SCAN_barrier_is_for_travel": "along [0 0 1]", "directions": {"about": "These are r²SCAN's as relaxed, and those by extent count from form A. Directions and planes are in the conventional cell, and stand for their equivalents, which together may span more dimensions than one path does. All but the lowest had a lighter search, and so are upper bounds.", "r2SCAN_barriers_by_extent_of_travel_eV": {"along [0 0 1]": 2.64, "within the (0 1 0) plane": 2.77, "in all three dimensions": 4.34}}, "path": {"about": "Structures and energies here are r²SCAN's as relaxed, before the final single points, and energies count from form A. A letter stands for all of a form's copies by symmetry, and a hop may be taken either way. Up to five of the lowest forms are listed, with those on the path. Other atoms than those named may lie well off their sites.", "forms": {"A": {"r2SCAN_energy_eV": 0.0, "is": "W between the sites. Nearest to the guest are 6 O at 1.84 to 1.94 Å."}, "B": {"r2SCAN_energy_eV": 0.2, "is": "W between the sites. Nearest to the guest are 6 O at 1.86 to 1.92 Å."}, "C": {"r2SCAN_energy_eV": 0.27, "is": "W 0.4 Å from a site of Hf, with a displaced Hf atom 2.9 Å from it. Nearest to the guest are 5 O at 1.78 to 2.02 Å."}, "D": {"r2SCAN_energy_eV": 0.33, "is": "W between the sites. Nearest to the guest are 7 O at 1.87 to 2.12 Å."}, "E": {"r2SCAN_energy_eV": 0.44, "is": "W between the sites. Nearest to the guest are 7 O at 1.87 to 2.12 Å."}, "F": {"r2SCAN_energy_eV": 0.65, "is": "W 0.6 Å from a site of Hf, with a displaced Hf atom 3.0 Å from it. Nearest to the guest are 6 O at 1.80 to 2.09 Å."}, "G": {"r2SCAN_energy_eV": 0.71, "is": "W between the sites. Nearest to the guest are 7 O at 1.88 to 2.11 Å."}, "H": {"r2SCAN_energy_eV": 1.03, "is": "W between the sites, with a displaced Hf atom 3.1 Å from it. Nearest to the guest are 6 O at 1.86 to 2.01 Å."}, "I": {"r2SCAN_energy_eV": 1.58, "is": "W between the sites. Nearest to the guest are 6 O at 1.85 to 2.00 Å."}, "J": {"r2SCAN_energy_eV": 1.75, "is": "W between the sites, with a displaced Hf atom 2.8 Å from it. Nearest to the guest are 6 O at 1.81 to 2.21 Å."}, "K": {"r2SCAN_energy_eV": 1.8, "is": "W between the sites. Nearest to the guest are 6 O at 1.81 to 2.10 Å."}, "L": {"r2SCAN_energy_eV": 1.97, "is": "W between the sites. Nearest to the guest are 6 O at 1.84 to 1.98 Å."}}, "hops": [{"hop": 1, "between": ["A", "G"], "largest_moves": "W by 1.3 Å", "r2SCAN_energies_along_it_eV": [0.0, 0.16, 0.58, 0.72, 0.74, 0.71]}, {"hop": 2, "between": ["G", "H"], "largest_moves": "O by 0.9 Å, O by 0.9 Å, W by 0.9 Å and Hf by 0.8 Å", "r2SCAN_energies_along_it_eV": [0.71, 0.74, 0.8, 1.2, 1.5, 1.28, 1.09, 1.03]}, {"hop": 3, "between": ["H", "J"], "largest_moves": "Hf by 2.0 Å", "r2SCAN_energies_along_it_eV": [1.03, 1.08, 1.27, 1.72, 2.33, 2.64, 2.4, 1.88, 1.75], "is_the_highest": true}, {"hop": 4, "between": ["J", "F"], "largest_moves": "O by 1.2 Å and W by 0.8 Å", "r2SCAN_energies_along_it_eV": [1.75, 1.98, 1.76, 1.22, 0.89, 0.69, 0.65]}, {"hop": 5, "between": ["F", "K"], "largest_moves": "W by 1.5 Å and Hf by 1.2 Å", "r2SCAN_energies_along_it_eV": [0.65, 0.94, 1.08, 1.28, 1.68, 1.99, 2.18, 1.91, 1.8]}, {"hop": 6, "between": ["L", "K"], "largest_moves": "O by 1.1 Å", "r2SCAN_energies_along_it_eV": [1.97, 2.02, 2.13, 1.9, 1.8]}, {"hop": 7, "between": ["E", "L"], "largest_moves": "O by 0.9 Å, W by 0.8 Å, O by 0.8 Å, O by 0.7 Å and Hf by 0.7 Å", "r2SCAN_energies_along_it_eV": [0.44, 0.66, 1.13, 1.7, 2.11, 1.97]}, {"hop": 8, "between": ["B", "E"], "largest_moves": "O by 0.8 Å and O by 0.8 Å", "r2SCAN_energies_along_it_eV": [0.2, 0.32, 0.52, 0.5, 0.44]}, {"hop": 9, "between": ["B", "I"], "largest_moves": "O by 1.2 Å, O by 1.1 Å and W by 1.0 Å", "r2SCAN_energies_along_it_eV": [0.2, 0.3, 0.32, 0.83, 1.66, 2.02, 2.14, 1.91, 1.74, 1.58]}, {"hop": 10, "between": ["I", "A"], "largest_moves": "W by 1.9 Å, Zr by 1.3 Å, O by 1.1 Å and O by 1.0 Å", "r2SCAN_energies_along_it_eV": [1.58, 1.77, 2.09, 2.31, 2.62, 2.15, 1.65, 0.84, 0.15, 0.0]}], "a_sequence_of_hops_that_repeats": [1, 2, 3, 4, 5, 6, 7, 8, 9, 10], "at_the_highest_saddle": "Nearest to the guest are 6 O at 1.82 to 2.14 Å."}, "r2SCAN_as_relaxed_by_sites_in_the_supercell_eV": {"96": 2.69, "240": 2.64, "96, for the larger cell's form and saddle": 3.72}, "structures": {"about": "The cells are the host's r²SCAN ones. The atoms are those within 4.5 Å of the guest, in Å from it, as r²SCAN relaxed them. The saddle needn't lie beside the lowest form.", "space_group": "Pc (7)", "conventional_cell_ang": [[5.079, 0.0, 0.0], [0.0, 5.051, 0.0], [-0.016, 0.0, 5.266]], "supercell_ang": [[10.173, -10.103, -5.266], [-10.173, -10.103, 5.266], [-5.046, -10.103, -10.531]], "lowest_form": ["W 0.00 0.00 0.00", "O 0.94 -1.11 1.13", "O -1.41 -1.22 0.14", "O -0.83 1.16 1.23", "O 0.88 -1.01 -1.39", "O -0.90 0.96 -1.41", "O 1.36 1.37 -0.05", "Hf 0.04 -0.06 2.84", "Hf -0.17 2.87 -0.73", "Hf -0.04 -2.88 -0.74", "Zr 2.90 0.16 -0.95", "O -1.43 -1.41 -2.34", "Zr -2.93 -0.17 -1.05", "O 1.74 0.92 -2.64", "Hf -0.12 -0.12 -3.32", "O 1.77 0.97 2.70", "O -1.39 -1.49 3.09", "O -3.39 1.54 -0.06", "O -0.88 -3.52 1.03", "O 3.56 -1.21 0.43", "O 1.70 -3.45 0.05", "Zr 2.41 2.66 1.77", "Zr -2.69 -2.54 1.70", "O 1.09 3.88 0.63", "Zr 2.53 -2.61 1.88", "O 1.24 -1.41 3.65", "O -1.44 3.84 0.49", "O -3.94 -1.13 0.63", "Zr -2.79 2.54 1.77", "O -1.08 1.05 3.96", "O 3.92 1.38 0.83", "O 1.16 3.62 -1.98", "O -3.46 0.84 2.58", "O 3.58 -1.36 -2.22", "O -1.41 3.57 -2.22", "O -0.88 1.55 -4.08", "O -3.46 0.85 -2.74"], "highest_saddle": ["W 0.00 0.00 0.00", "O 1.37 1.15 -0.32", "O 0.35 -1.80 -0.10", "O -1.20 1.28 0.69", "O 0.50 -0.35 1.80", "O -1.85 -0.63 -0.55", "O 0.26 -0.30 -2.10", "Hf -1.48 0.52 -2.36", "Zr 2.43 0.65 1.67", "Hf -0.56 -2.41 1.78", "O 3.03 -0.96 0.13", "O -1.23 2.35 -1.81", "O -1.85 -0.86 2.49", "O 1.20 2.19 2.05", "Zr -3.19 0.27 1.19", "Zr 2.20 -2.43 -1.16", "Hf -0.66 3.13 1.58", "Zr 1.88 3.06 -1.48", "O 1.13 2.03 -3.15", "O -1.40 -3.17 -1.96", "O 0.59 3.94 0.10", "O -1.39 1.93 3.20", "O 1.23 -3.09 2.25", "O -2.20 -1.15 -3.18", "O 2.99 -0.83 -2.59", "O -3.82 1.27 -0.61", "O -1.40 -3.80 0.66", "Zr -3.23 -2.20 -1.53", "Hf -0.70 0.30 4.17", "O 1.17 -4.05 -0.56", "O 4.00 1.36 0.60", "O 3.07 -0.87 2.84", "Hf -0.54 -2.34 -3.71", "O -1.96 3.97 0.02", "Zr 1.90 0.35 -4.01", "O 1.23 -3.06 -3.01"]}, "notes_on_the_results": {"doubts": ["r²SCAN's barrier changed by -1.08 eV from the smaller supercell to the larger, so it may not be converged in the cell's size.", "In r²SCAN a form with the displaced host atom further from the guest, or the host further rearranged, lies up to 0.8 eV below the lowest compact form. It isn't the zero here, so the barrier may be too low by that much, or the defect may break up before it travels.", "The r²SCAN search in 96 sites also met a path whose top is at only about 2.0 eV. It isn't counted, since it has a dip that relaxes to a form in which the whole supercell distorts, which may be an effect of its size. That top counts from the lowest compact form too, so that path's own barrier is higher if it passes a lower form."]}, "warnings_in_any_run_including_those_set_aside": {"cutoff_below_recommended": "The cutoff of 420 eV is below the recommended 500 eV.", "changed_orbitals": "An atom's p, d or f electrons moved to other orbitals or atoms between two SCF runs.", "changed_spin": "The magnetic moment of an atom or the cell changed by 0.2 Bohr magnetons between two SCF runs.", "neb_electronic_states": "The barrier may be based on energies from two different electronic states.", "neb_end_point": "The first end point has a residual force of 0.893 eV/Å, so the barrier from this end point is underestimated."}, "run_times": ["a first look at one charge, with several r²SCAN relaxations side by side, in our DFT code (97 atoms): 910 s on 16 vCPUs (AMD EPYC).", "a stretch of the search, which is many r²SCAN relaxations and elastic bands, in our DFT code, 12 runs (97 to 241 atoms): 81 to 7,294 s each on 16 vCPUs (AMD EPYC).", "r²SCAN single point, in our DFT code, 2 runs (97 atoms): 28 to 29 s each on 16 vCPUs (AMD EPYC).", "r²SCAN single point, at the higher cutoff and on the finer mesh, in our DFT code, 5 runs (241 atoms): 92 to 111 s each on 16 vCPUs (AMD EPYC).", "relaxations in r²SCAN and then in HSE06, in our DFT code (97 atoms): 123 s on 16 vCPUs (AMD EPYC).", "elastic bands in r²SCAN and then in HSE06, with their ends' relaxations, in our DFT code, 4 runs (97 atoms): 855 to 1,121 s each on 16 vCPUs (AMD EPYC).", "HSE06 single point, in our DFT code (97 atoms): 72 s on 16 vCPUs (AMD EPYC).", "r²SCAN single points that test a closed shell against spin-polarised states, in our DFT code, 3 runs (97 to 241 atoms): 98 to 342 s each on 16 vCPUs (AMD EPYC)."]}